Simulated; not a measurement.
{"formula": "ScAsO4", "space_group": "I4_1/amd", "property": "point defect", "of": {"defect": "F on O's site"}, "method": {"name": "HSE06 supercell at one k-point, with the atoms held where r²SCAN left them after a search in PBEsol, and corrected for its size", "program": "VASP 6.6.1, with our DFT code for the band gap and the permittivities, and pydefect 0.10.1 for the correction", "known_error": "Twenty donors' levels were 0.13 eV from measured ones on average, but the eight deeper than 0.1 eV were 0.3 off and the worst 1.2."}, "notes": ["Charges from +1 to −1 were calculated, in a supercell of 72 atoms whose images lie 9.5 Å apart. There, at one mean-value k-point, away from Γ, VASP relaxed ten defect structures with PBEsol, and then, with r²SCAN, the best at each charge that the defect held. A relaxation stops, often at its first step in the second functional, once it is predicted to gain under 4 meV more in the first or 8 meV in the second, and that gain is counted. One that runs out of steps may have up to 50 meV left. The size correction (after Kumagai and Oba) uses a static permittivity of 11.9 to 14.4 by axis.", "Only the nearest neighbours are listed, so longer bonds may be left out.", "The remaining notes are on the crystal's structure and ground state.", "The gap in r²SCAN is typically 20 to 30% too narrow, by our tests."], "caution": "Some of these results are doubtful; see the notes after them.", "structure": {"origin_choice": 2, "cell": {"a": 6.725, "c": 6.119}, "sites": [["Sc", "4a", 0, 0.75, 0.125], ["As", "4b", 0, 0.25, 0.375], ["O", "16h", 0, 0.0631, 0.1918]], "relaxed_in": "r²SCAN", "starting_structure": "a calculated one from the Materials Project"}, "values": {"host_band_gap_eV": 6.0, "stable_charges": [1, -1], "transition_levels": [{"charges": "+1/-1", "above_valence_band_eV": 3.74, "below_conduction_band_eV": 2.26}]}, "ground_state": {"method": "r²SCAN", "program": "our DFT code", "energy_above_hull_meV_per_atom": 0, "magnetic_order": "none"}, "notes_on_the_results": {"notes": ["VASP then ran HSE06 on three of the defect's structures and on the perfect cell, with the atoms held. Those are the states that were stable in r²SCAN or might become so, and the hybrid hasn't tested any other charge. The valence-band top is the perfect cell's highest level, moved by r²SCAN's step from its k-point to the true top, and the gap of 6.0 eV is HSE06's by our DFT code.", "As the Fermi level rises through the gap, the defect's charge goes from +1 to −1. (+1/−1) lies 3.74 eV above the valence-band top and 2.26 eV below the conduction-band bottom. It takes more than one electron at once (negative U), and there the charge 0 lies 0.35 eV higher.", "Counting from the valence-band top, the study from r²SCAN's energies, in the same gap, has (+1/−1) at 3.61 eV.", "At a charge of +1, it has 1 As at 1.80 Å and 2 Sc at 2.30 to 2.54 Å, where O had 1 As at 1.68 Å and 2 Sc at 2.15 to 2.31 Å. At a charge of −1, it has 2 Sc at 2.07 to 2.18 Å, 2 O at 2.29 to 2.49 Å and 1 As at 2.30 Å, where O had 1 As at 1.68 Å and 2 Sc at 2.15 to 2.31 Å, and lies 0.9 Å off the site.", "HSE06 often makes so wide a gap too narrow, by a few tenths of an eV or, in the widest, by over 2 eV, so levels may lie further from one edge or both than is given, and one just inside the true gap may be missed."]}, "run_times": {"this_property": ["Our DFT code, r²SCAN single point (12 atoms, 4×4×4 k-mesh): 9 s on 4 vCPUs (Intel Xeon Platinum 8488C).", "Our DFT code, HSE06 single point with band energies (12 atoms, 32 k-points, bands at 1 k-point): 15 s on 16 vCPUs (AMD EPYC).", "Our DFT code, r²SCAN single point with band energies (12 atoms, 5×5×5 k-mesh, bands at 4 k-points): 7 s on 4 vCPUs (AMD EPYC).", "Our DFT code, r²SCAN DFPT Γ-point phonons, permittivity and Born charges with their ground state (12 atoms, 4×4×4 k-mesh, further k-points of its own for the field's response): 42 s on 4 vCPUs (Intel Xeon 6975P-C).", "pydefect, finite-size charge corrections, 11 runs: 2 to 3 s each on 4 vCPUs, summing to 23 s.", "Its runs, timed or not, include those on the perfect crystal, and the semilocal search for the defect's structures."]}}